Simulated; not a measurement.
{"formula": "Rb4Au2SbP", "space_group": "Amm2", "property": "band gap", "method": {"name": "HSE06, without phonons or spin–orbit coupling, but for the values that name the coupling", "program": "dft", "known_error": "In our tests on 150 semiconductors to which it gave 1 to 4 eV, HSE06 missed the measured gap by 0.3 eV on average, and was up to about 1 eV too narrow in ionic ones."}, "notes": ["The change that spin–orbit coupling makes to the gap is from HSE06 made self-consistent with it.", "In our tests on 16 gaps under 4 eV, HSE06 with the coupling was 0.2 eV narrower than measured on average, and it can be 1 eV narrower in an ionic crystal."], "values": {"band_gap_eV": 1.6, "gap_type": "direct", "valence_top_at": "Γ", "conduction_bottom_at": "Γ", "least_direct_gap_eV": 1.6, "band_gap_with_spin_orbit_eV": 1.52, "least_direct_gap_with_spin_orbit_eV": 1.52}, "structure": {"cell": {"a": 6.64, "b": 10.563, "c": 7.681}, "sites": [["Rb", "4d", 0, 0.1638, 0], ["Rb", "4e", 0.5, 0.1742, 0.3189], ["Au", "4c", 0.2724, 0, 0.6826], ["Sb", "2a", 0, 0, 0.4281], ["P", "2b", 0.5, 0, 0.923]], "relaxed_in": "r²SCAN+rVV10", "starting_structure": "a calculated one from the Open Quantum Materials Database"}, "ground_state": {"method": "r²SCAN+rVV10", "program": "dft", "energy_above_hull_meV_per_atom": 4, "band_gap_eV": 1.26, "band_gap_with_spin_orbit_eV": 1.18, "magnetic_order": "none"}, "run_times": {"this_property": ["HSE06 single point with band energies (8 atoms, 64 k-points, bands at 1 k-point): 15 s on 16 vCPUs (AMD EPYC).", "HSE06 single point (8 atoms, 3×3×3 k-mesh): 11 s on 16 vCPUs (AMD EPYC).", "HSE06+SOC single point (8 atoms, 3×3×3 k-mesh): 69 s on 16 vCPUs (AMD EPYC).", "Together these used 25 vCPU-minutes."]}}